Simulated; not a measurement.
{"formula": "Rb2MnBr5", "space_group": "I4mm", "property": "magnetic ground state among collinear orders", "method": {"name": "r²SCAN+U+rVV10 (U = 1.7 eV on Mn)", "program": "dft", "known_error": "On oxides and halides with a U in our tests, it told rightly whether a magnet has a net moment or is an antiferromagnet in 158 of 184, missed measured ordered moments by 0.3 μB on average, and gave an order to 10 of 11 that really have none. Its competing phases and elements may have used any of our builds. Put on one zero, their energies agreed within 0.13 meV per atom in nine of ten, but about one magnetic run in fifty ended in another state."}, "notes": ["The moments are spins alone, and a site's is that within a sphere whose radius is about 0.4 of its atom's shortest bond.", "A label such as Br2 counts that element's sites, in the structure's order.", "In our tests on five chlorides and bromides, the gap in r²SCAN with a U was up to 1.5 eV too narrow."], "caution": "Some of these results are doubtful; see the notes after them.", "structure": {"cell": {"a": 7.593, "c": 9.627}, "sites": [["Rb", "4b", 0, 0.5, 0], ["Mn", "2a", 0, 0, 0.2131], ["Br", "2a", 0, 0, 0.954], ["Br", "8c", 0.2282, 0.2282, 0.2542]], "relaxed_in": "r²SCAN+U+rVV10 (U = 1.7 eV on Mn)", "starting_structure": "a calculated one from the Alexandria database"}, "values": {"magnetic_order": "ferromagnetic", "kind_of_order_is_decided_in_this_method": true, "net_moment_μB_per_formula_unit": 4.0, "magnetisation_T": 0.17, "site_moments_μB": {"Mn": 3.99, "Br2": -0.06}, "list_of_orders": [{"order": "parallel spins", "energy_meV_per_magnetic_atom": 0}, {"order": "spins opposed in 1/4 of the Mn–Mn pairs at 7.21 Å", "energy_meV_per_magnetic_atom": 9.9}, {"order": "spins opposed in half of the Mn–Mn pairs at 7.21 Å", "energy_meV_per_magnetic_atom": 19.9}, {"order": "spins opposed in all of the Mn–Mn pairs at 7.21 Å", "energy_meV_per_magnetic_atom": 38}]}, "ground_state": {"method": "r²SCAN+U+rVV10", "program": "dft", "energy_above_hull_meV_per_atom": 45}, "notes_on_the_results": {"notes": ["By their coarse meshes of k-points, the list's energies can be several meV off.", "This is the lowest state found from four collinear starts. The list's distances and energies, per Mn, are from rougher runs with fewer k-points, on the structure relaxed from parallel spins. With the full k-points, and relaxed only where that promised a gain, the best other state of short period (spins opposed in half of the pairs at 7.21 Å) lies 19.9 meV per Mn higher. An order that turns over less often, as with two layers up and two down, or unevenly, as with one spin in four, lies closer to parallel spins, at +9.9 meV per Mn with the full k-points, but isn't counted as the best other state.", "The electrons with a U may settle in several states, and this is the lowest that a search found in this cell."]}}